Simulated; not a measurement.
{"formula": "Ba3Gd2O7", "space_group": "I4/mmm", "property": "surface energy and work function", "of": {"face": "(1 0 1)", "termination": "half a plane of Ba, with O at 0.42 Å beneath it as cut"}, "method": {"name": "r²SCAN on a slab", "program": "dft", "known_error": "In our r²SCAN tests on four faces of Fe and Ni, work functions were 0.25 to 1.0 eV too low, and Fe's mean surface energy matched measurement; other magnets' are untested."}, "notes": ["The slab was started in the crystal's magnetic order, and no other was tried at the face.", "The surface stress is rough: in our test on one face of a metal, it went from 0.8 to 1.9 N/m with the mesh and the thickness.", "The moments are sizes, for each element's outermost atoms, however deep those lie. Each is within a sphere whose radius is about 0.4 of its atom's shortest bond, so a change in that bond at the face changes the value by that alone.", "The cut leaves half of one plane on each side, and a face that ends in a whole plane can have very different values.", "The cut breaks 24.3 Ba–O (2.91 to 3.13 Å) and 4.0 Gd–O (2.20 Å) bonds per nm², for the two new faces together.", "The slab is bare and stoichiometric. A learned potential (PET-OMat, with Tb for Gd) chose its cut and starting positions, from which r²SCAN relaxed it, with its middle held. A reconstruction may have been missed, and no other thickness was tried.", "The remaining notes are on the crystal's structure and ground state.", "Without a U, r²SCAN can turn an insulating oxide or halide with moments into a metal.", "r²SCAN can give a metal moments that are too large, or that the real one lacks, and can choose the wrong order."], "caution": "Some of these results are doubtful; see the notes after them.", "values": {"surface_energy_J_per_m2": 0.74, "work_function_eV": 3.63, "tensile_surface_stress_averaged_over_directions_N_per_m": -0.3, "outer_atoms_move_out_from_slab_middle_A": {"Ba": -0.38}, "moment_within_spheres_of_topmost_atoms_μB": {"Gd": 6.67, "O": 0.65}, "their_moment_within_spheres_in_the_crystal_μB": {"Gd": 6.61, "O": 0.2}}, "structure": {"cell": {"a": 4.403, "c": 22.027}, "sites": [["Ba", "2a", 0, 0, 0], ["Ba", "4e", 0, 0, 0.1847], ["Gd", "4e", 0, 0, 0.4002], ["O", "2b", 0, 0, 0.5], ["O", "4e", 0, 0, 0.2999], ["O", "8g", 0, 0.5, 0.0982]], "relaxed_in": "r²SCAN", "starting_structure": "a calculated one from the Alexandria database", "slab": {"atoms": 72, "thickness_A": 13.0, "surface_cell": {"a": 8.81, "b": 11.45, "gamma": 101.1}}}, "ground_state": {"method": "r²SCAN", "program": "dft", "energy_above_hull_meV_per_atom": 100, "magnetic_order": "ferromagnetic", "kind_of_order_is_decided_in_this_method": false}, "notes_on_the_results": {"notes": ["Relaxed in a learned potential, the crystal itself gains a little by distorting, which may have lowered this surface energy by up to 0.06 J/m².", "Another cut of this face gives 0.78 J/m², as the mean of its two sides.", "The remaining notes are on the crystal's structure and ground state.", "The magnetic order is undecided, since the lowest states are too close to rank with confidence."]}, "run_times": {"this_property": ["The learned potential PET-OMat, first guess at the structure, which DFT may not use (12 atoms): 8 s on 4 vCPUs (AMD EPYC).", "The learned potential PET-OMat, screening and relaxations of candidate slabs, 5 runs: from 89 s (at most 96 atoms, 1 face) to 8.4 min (at most 96 atoms, 13 faces) on 16 vCPUs (AMD EPYC), summing to 19 min.", "r²SCAN relaxation in a fixed cell, 5 runs (spin-polarised, cell with vacuum): from 17 s (12 atoms, 81 k-points, 6 steps) to 26 min (96 atoms, 15 k-points, 13 steps) on 16 vCPUs (AMD EPYC), summing to 47 min.", "r²SCAN single point, 10 runs (spin-polarised): from 16 s (12 atoms, 169 k-points, cell with vacuum) to 15 min (96 atoms, 28 k-points, cell with vacuum) on 16 vCPUs (AMD EPYC), summing to 41 min.", "Together these used 29 vCPU-hours.", "These runs were for 5 cuts of its faces together."]}}